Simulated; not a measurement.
{"formula": "MgWO4", "space_group": "P2/c", "property": "Seebeck coefficient against doping and temperature", "of": {"carriers": "electrons"}, "method": {"name": "Boltzmann equation at a constant relaxation time, on HSE06's bands with spin–orbit coupling, as our own script fitted them to its levels and r²SCAN's", "program": "The DFT code and BoltzTraP2 26.3.1", "known_error": "In our only tests with gaps over 1 eV in r²SCAN, on three oxides and TiCoSb, whose gaps reach 2.2 eV, it fell short of all 14 measured coefficients, typically by a third."}, "notes": ["BoltzTraP2 interpolated the bands from 255 k-points that symmetry leaves distinct, and misses further points near the edges by about 1 meV.", "Each mass is that of one parabolic band with as many electrons and the same conductivity or Seebeck coefficient.", "The values without an axis are for grains of all orientations side by side. In so low a symmetry the axes are the conductivity's principal ones, which are found anew at each doping and temperature.", "While one sign of carrier conducts, the coefficient depends on how the relaxation time changes with energy, and not on its length. The second set of values has scattering in proportion to the density of states, which in doped crystals missed measurements by more, nearly always falling short, and sometimes had the wrong sign.", "Doping only moves the Fermi level in the static crystal's bands, which is crude at 10²¹ per cm³. Phonon drag and polarons are left out, and whether the crystal can be so doped or so heated isn't calculated.", "The remaining notes are on the crystal's structure and ground state.", "A crystal with this formula and space group has been made, but this one began from another, predicted structure, and needn't have the same arrangement of atoms.", "In a wide-gap oxide of Ti, V, Nb, Ta, Mo or W, the gap in r²SCAN is typically 0 to 15% below the measured edge of absorption, by our tests."], "caution": "Some of these results are doubtful; see the notes after them.", "values": {"net_doping_per_cm3": [1e+18, 1e+19, 1e+20, 1e+21], "seebeck_coefficient_microvolt_per_K": {"300 K": [-647, -449, -256, -96], "600 K": [-737, -539, -342, -157], "900 K": [-782, -583, -386, -192]}, "seebeck_coefficient_with_scattering_by_density_of_states_microvolt_per_K": {"300 K": [-588, -390, -200, -59], "600 K": [-680, -482, -286, -108], "900 K": [-733, -534, -337, -149]}, "seebeck_coefficient_by_axis_microvolt_per_K": {"best conducting": {"300 K": [-644, -446, -253, -98], "600 K": [-742, -544, -348, -167], "900 K": [-795, -596, -399, -208]}, "second": {"300 K": [-648, -450, -256, -92], "600 K": [-730, -531, -334, -145], "900 K": [-767, -568, -370, -174]}, "third": {"300 K": [-650, -452, -259, -97], "600 K": [-737, -539, -342, -154], "900 K": [-775, -577, -379, -183]}}, "conductivity_over_relaxation_time_1e18_per_ohm_m_s": {"300 K": [0.013, 0.13, 1.3, 11], "600 K": [0.011, 0.11, 1.1, 9.8], "900 K": [0.0092, 0.092, 0.91, 8.4]}, "conductivity_over_relaxation_time_by_axis_1e18_per_ohm_m_s": {"best conducting": {"300 K": [0.017, 0.17, 1.7, 14], "600 K": [0.014, 0.14, 1.4, 13], "900 K": [0.013, 0.13, 1.3, 12]}, "second": {"300 K": [0.012, 0.12, 1.1, 10], "600 K": [0.0096, 0.096, 0.95, 8.5], "900 K": [0.0077, 0.077, 0.76, 6.8]}, "third": {"300 K": [0.01, 0.1, 0.98, 8.8], "600 K": [0.0086, 0.086, 0.85, 7.8], "900 K": [0.0071, 0.071, 0.71, 6.5]}}, "fermi_level_above_the_conduction_band_bottom_eV": {"300 K": [-0.13, -0.07, -0.01, 0.09], "600 K": [-0.32, -0.2, -0.08, 0.07], "900 K": [-0.53, -0.36, -0.17, 0.02]}, "conductivity_mass_in_electron_masses": {"300 K": [2.2, 2.2, 2.2, 2.6], "600 K": [2.6, 2.6, 2.6, 2.9], "900 K": [3.1, 3.1, 3.1, 3.4]}, "seebeck_mass_in_electron_masses": {"300 K": [3.3, 3.3, 3.3, 3.4], "600 K": [3.3, 3.3, 3.3, 3.3], "900 K": [3.1, 3.1, 3.1, 3.0]}, "highest_power_factor_over_relaxation_time_1e10_W_per_m_K2_s": {"300 K": 11, "600 K": 24, "900 K": 31}, "doping_at_that_power_factor_per_cm3": {"300 K": 5e+20, "600 K": 9e+20, "900 K": 1e+21}, "seebeck_coefficient_at_that_power_factor_microvolt_per_K": {"300 K": -139, "600 K": -163, "900 K": -192}, "gap_of_these_bands_eV": 4.4}, "structure": {"cell": {"a": 5.428, "b": 5.452, "c": 5.526, "beta": 116.69}, "sites": [["Mg", "2e", 0, 0.1315, 0.25], ["W", "2f", 0.5, 0.6497, 0.25], ["O", "4g", 0.222, 0.1359, 0.6739], ["O", "4g", 0.3104, 0.3854, 0.349]], "relaxed_in": "r²SCAN", "starting_structure": "a calculated one from the Alexandria database"}, "ground_state": {"method": "r²SCAN", "program": "dft", "energy_above_hull_meV_per_atom": 51, "magnetic_order": "none"}, "notes_on_the_results": {"notes": ["The bands are r²SCAN's, corrected by a fit to HSE06's own levels at 49 k-points. Near the edges the fit misses a point that is left out of it by about 2 meV, on average.", "The bands have a gap of 4.40 eV, against a gap of 3.37 eV in r²SCAN with spin–orbit coupling.", "Within 0.3 eV of their bottom, the conduction bands have minima at a point near k = (0.19, 0.5, −0.24) (2 valleys). Here k is in the reciprocal axes of the conventional cell. Valleys with a barrier of under 15 meV between them count as one.", "The highest power factor is sought among the dopings of 10¹⁷ to 10²¹ per cm³ that give the coefficient the carriers' own sign, and leave the Fermi level within 0.5 eV of the gap. At 900 K it is still rising at one of those limits.", "The remaining notes are on the crystal's structure and ground state.", "The crystal lies 51 meV per atom above another structure of this formula, a measured one (COD 9013903) in space group P2/c too but 10% smaller in volume."]}, "run_times": {"this_property": ["r²SCAN+SOC single point with band energies, 6 runs (12 atoms, 72 k-points): from 8 s (bands at 5 k-points) to 25 s (bands at 86 k-points) on 16 vCPUs (AMD EPYC), summing to 83 s.", "Gaussian-process model of a hybrid's correction to the bands, 3 runs: 2 s each on 4 vCPUs (Intel Xeon), summing to 6 s.", "HSE06+SOC single point with band energies, 2 runs (12 atoms, 3×3×3 k-mesh, light settings): 45 s (bands at 17 k-points) and 54 s (bands at 22 k-points) on 16 vCPUs (AMD EPYC).", "BoltzTraP2, band interpolation and Boltzmann transport (12 atoms, 11 bands, 255 irreducible k-points): 8 s on 4 vCPUs (Intel Xeon).", "BoltzTraP2, band interpolation and search for valleys (12 atoms, 11 bands, 255 irreducible k-points): 4 s on 4 vCPUs (Intel Xeon).", "Together these used 50 vCPU-minutes."]}}